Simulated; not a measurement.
{"formula": "TaNb2Ru5B2", "space_group": "P4/mbm", "property": "Bader charges", "method": {"name": "r²SCAN, with Bader's analysis of the density", "program": "our DFT code", "known_error": "In our tests on over 100 crystals, our DFT code's and VASP's mean charges of an element differed by 0.01 e in the median, and by about 0.3 e at most, in perchlorates, where our DFT code's match a calculation with all the electrons."}, "notes": ["Sites are numbered by element in the order of the structure's list, and are given only where an element's atoms differ by 0.05 e or more.", "A Bader charge is not an oxidation state: in a salt it's usually smaller, and in an alloy it also counts how the atoms share the space.", "Our own script averages the atoms' charges, and gives any maximum of the density on a bond between two like atoms of a non-metal or metalloid to those atoms.", "Electrons between the atoms, as in an electride, count as an atom's unless the density has a maximum there.", "The values leave out spin–orbit coupling."], "structure": {"cell": {"a": 9.414, "c": 2.994}, "sites": [["Ta", "2a", 0, 0, 0], ["Nb", "4g", 0.1763, 0.6763, 0], ["Ru", "2c", 0, 0.5, 0.5], ["Ru", "8j", 0.0711, 0.2185, 0.5], ["B", "4g", 0.3789, 0.8789, 0]], "relaxed_in": "r²SCAN", "starting_structure": "a calculated one from the Alexandria database"}, "values": {"mean_charges_e": {"Ta": 1.3, "Nb": 1.36, "Ru": -0.69, "B": -0.27}, "charges_of_unlike_sites_e": {"Ru1": -0.45, "Ru2": -0.75}, "mean_basin_volumes_Å3": {"Ta": 12.5, "Nb": 13.1, "Ru": 15.9, "B": 7.3}}, "ground_state": {"method": "r²SCAN", "program": "our DFT code", "energy_above_hull_meV_per_atom": 0, "magnetic_order": "none"}, "run_times": {"this_property": ["Our DFT code, r²SCAN single point with Bader charges (20 atoms, 324 k-points): 29 s on 16 vCPUs (Intel Xeon)."]}}